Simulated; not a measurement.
{"formula": "Li3TaO4", "space_group": "C2/m", "property": "relaxed structure and formation energy", "method": {"name": "r²SCAN", "program": "dft", "known_error": "On oxides and halides in our tests, it missed measured formation enthalpies by 0.07 eV per atom and volumes by 1% on average. Its competing phases and elements may have used any of our builds. Put on one zero, their energies agreed within 0.13 meV per atom in nine of ten, but about one magnetic run in fifty ended in another state."}, "notes": ["A learned potential took the relaxation's first steps, and DFT finished it. No distortion of lower symmetry was looked for, except any that an order of spins or orbitals brings, so the crystal may be unstable against one.", "The values with spin–orbit coupling rest on a further run, with no atom moved. All the others leave it out.", "The hull is built from a list of measured and predicted phases of these elements, in the same method. Most of those were relaxed by a learned potential and then loosely by DFT, which in a few left the potential's cell as it was.", "In our tests the cohesive energies of 22 transition metals missed by 0.4 eV per atom on average, and a compound carries its elements' errors in proportion.", "A label such as Li1 counts that element's sites, in the structure's order.", "The formation energy is relative to bcc Li, bcc Ta and O₂ molecules.", "In a wide-gap oxide of Ti, V, Nb, Ta, Mo or W, the gap in r²SCAN is typically 0 to 15% below the measured edge of absorption, by our tests."], "values": {"formation_energy_eV_per_atom": -2.65, "energy_above_hull_meV_per_atom": 60, "cohesive_energy_eV_per_atom": 5.66, "band_gap_eV": 3.17, "gap_is_direct": false, "least_direct_gap_eV": 3.24, "density_g_per_cm3": 5.92, "volume_Å3_per_atom": 9.31, "magnetic_order": "none", "formation_energy_with_spin_orbit_eV_per_atom": -2.648, "band_gap_with_spin_orbit_eV": 3.18, "least_direct_gap_with_spin_orbit_eV": 3.24, "dimensions_of_bonding": 3, "is_polar": false, "nearest_neighbours_Å": {"Ta–O": 1.94, "Li–O": 1.98}, "neighbours": {"Li1": "6 O (2 at 2.06 and 4 at 2.15 Å) [LiO₆ octahedron, angles 83 to 97°]", "Li2": "6 O at 1.98 to 2.37 Å [LiO₆ octahedron, uneven bonds, angles 80 to 99°]", "Ta": "6 O (2 at 1.94 and 4 at 2.02 Å) [TaO₆ octahedron, angles 83 to 97°]", "O1": "2 Ta at 2.02 Å and 4 Li (1 at 2.06, 1 at 2.20 and 2 at 2.37 Å)", "O2": "1 Ta at 1.94 Å and 5 Li (1 at 1.98, 2 at 2.05 and 2 at 2.15 Å)"}, "shortest_distances_of_other_pairs_Å": {"Li–Li": 2.61, "Li–Ta": 2.97, "Ta–Ta": 3.04}, "lowest_mixture_of_other_formulas": [{"formula": "Li8Ta2O9", "space_group": "P-1", "share_of_atoms": 0.792, "formation_energy_eV_per_atom": -2.616, "structure_is_by_analogy": true}, {"formula": "LiTaO3", "space_group": "R3c", "share_of_atoms": 0.208, "formation_energy_eV_per_atom": -2.946, "structure_is_from": "the Materials Project"}], "energy_above_that_mixture_meV_per_atom": 35}, "measured": ["Measured on Li3TaO4 (alloy, Fm-3m): band gap 4.65 eV.", "Measured on Li3TaO4 (alloy, Fm-3m): smallest direct gap 4.95 eV (diffuse reflectance).", "Measured on Li3TaO4 (C2/c): volume 9.43 Å³/atom (293 K, diffraction).", "Measured on Li3TaO4 (C2/c): volume 9.39 Å³/atom (diffraction)."], "structure": {"cell": {"a": 9.82, "b": 3.041, "c": 5.113, "beta": 102.5}, "sites": [["Li", "2a", 0, 0, 0], ["Li", "4i", 0.2486, 0, 0.7925], ["Ta", "2d", 0, 0.5, 0.5], ["O", "4i", 0.1119, 0, 0.3907], ["O", "4i", 0.38, 0, 0.1451]], "relaxed_in": "r²SCAN", "before_relaxation": {"source": "a calculated one from the Open Quantum Materials Database", "space_group": "C2/m", "cell": {"a": 9.736, "b": 3.041, "c": 5.092, "beta": 101.85}, "sites": [["Li", "2a", 0, 0, 0], ["Li", "4i", 0.2511, 0, 0.7879], ["Ta", "2d", 0, 0.5, 0.5], ["O", "4i", 0.115, 0, 0.3894], ["O", "4i", 0.3803, 0, 0.143]]}}, "notes_on_the_results": {"notes": ["Through its 6 O, Li1 shares edges with 8 Li and 4 Ta, and corners with 6 Li (Li–O–Li 169 to 175°). Through its 6 O, Li2 shares edges with 9 Li and 3 Ta, and corners with 3 Li (Li–O–Li 169 to 175°) and 3 Ta. Through its 6 O, Ta shares edges with 10 Li and 2 Ta, and corners with 6 Li.", "The crystal lies 60 meV per atom above another structure of this formula, a measured one (COD 2202041) in space group C2/c. That structure has a formation energy of −2.710 eV per atom and 9.3 Å³ per atom, and is listed with 32 atoms in its primitive cell. On its own mesh of k-points, that structure's gap is 5.2 eV in r²SCAN.", "No moments survive from a start with parallel spins.", "The band gap is indirect, from the zone-boundary point k = (1, 0, −0.5) to the zone-boundary point k = (1, 0, 0). The least direct gap lies at the zone-boundary point k = (1, 0, −0.5). Here k is in the reciprocal axes of the conventional cell."]}, "run_times": {"relaxation_and_ground_state": ["The learned potential PET-MAD, first guess at the structure, which DFT may not use (8 atoms): 14 s on 4 vCPUs (AMD EPYC).", "r²SCAN single point, 3 runs (8 atoms): from 6 s (80 k-points) to 10 s (540 k-points) on 4 vCPUs (AMD EPYC), summing to 24 s.", "r²SCAN relaxation (8 atoms, 128 k-points, 6 steps): 10 s on 4 vCPUs (AMD EPYC).", "r²SCAN single point with band energies, 2 runs (8 atoms, 128 k-points): 5 s (bands at 31 k-points) and 10 s (bands at 226 k-points) on 4 vCPUs (AMD EPYC).", "r²SCAN+SOC single point with band energies (8 atoms, 80 k-points, bands at 12 k-points): 9 s on 4 vCPUs (AMD EPYC).", "Together these used 4.8 vCPU-minutes."]}}